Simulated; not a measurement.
{"formula": "Ra2SnO4", "space_group": "I4/mmm", "property": "Mössbauer parameters", "of": {"nucleus": "119Sn"}, "method": {"name": "r²SCAN", "program": "dft", "known_error": "In our tests its isomer shifts missed 27 measured ones by 0.12 mm/s on average, and its splittings were typically a quarter off, and too large for tin(II)."}, "notes": ["The parameters are for atoms at rest. Velocities are for the γ ray of 23.87 keV. The splitting has the sign of eQVzz, for the excited level's tabulated quadrupole moment Q of −132 mb (Stone, IAEA, INDC(NDS)-0833, 2021).", "The isomer shift is against CaSnO₃ or SnO₂, from the density at the nucleus by a straight line that is fitted to the measured shifts of 27 sites. How well it ranks similar crystals hasn't been tested.", "Spin–orbit coupling is left out, which can move the gradients at and beside Sn. In our tests it moved some heavy elements' by next to nothing, and Bi's in Bi₂Se₃ by over half.", "The remaining notes are on the crystal's structure and ground state.", "Nearly all the compounds of Ra from which the hull is built are copies of like elements' compounds, so a missing competing phase is likelier than usual.", "The gap in r²SCAN is typically 20 to 30% too narrow, by our tests."], "structure": {"cell": {"a": 4.216, "c": 13.74}, "sites": [["Ra", "4e", 0, 0, 0.3542], ["Sn", "2a", 0, 0, 0], ["O", "4c", 0, 0.5, 0], ["O", "4e", 0, 0, 0.1501]], "relaxed_in": "r²SCAN", "starting_structure": "a guess, made by putting other elements into another crystal's structure, with its cell estimated from like compounds, by learned potentials and a fit to DFT's volumes"}, "values": {"sites": {"Sn": {"isomer_shift_mm_per_s": 0.27, "quadrupole_splitting_mm_per_s": 1.02, "Vzz_1e21_V_per_m2": -12.3, "asymmetry": 0, "Vzz_axis": "along c (towards a neighbouring O)"}}}, "ground_state": {"method": "r²SCAN", "program": "dft", "energy_above_hull_meV_per_atom": 0, "magnetic_order": "none"}, "notes_on_the_results": {"notes": ["By Löwdin's projections, Sn's valence shell holds 0.77 s and 1.50 p electrons, of which the p orbital along the axis of Vzz holds 0.52 electrons, and the two across it 0.49 each on average. These counts move charge from anions to cations, so they compare only between sites with like neighbours, and to about 0.03 electron. In our tests an imbalance of under 0.2 electron followed the gradient poorly. In a few test crystals an s electron was worth about +3.6 mm/s of shift, and a p electron −0.4."]}, "run_times": {"this_property": ["r²SCAN single point with electric field gradients (7 atoms, 400 k-points): 14 s on 4 vCPUs (Intel Xeon).", "r²SCAN single point (7 atoms, 400 k-points): 17 s on 4 vCPUs (Intel Xeon).", "Together these used 2.1 vCPU-minutes."]}}